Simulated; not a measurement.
{"formula": "Y3MgIn3Te8", "space_group": "R-3m", "property": "Bader charges", "method": {"name": "r²SCAN+rVV10, with Bader's analysis of the density", "program": "our DFT code", "known_error": "In our tests on over 100 crystals, our DFT code's and VASP's mean charges of an element differed by 0.01 e in the median, and by about 0.3 e at most, in perchlorates, where our DFT code's match a calculation with all the electrons."}, "notes": ["A Bader charge is not an oxidation state: in a salt it's usually smaller, and in an alloy it also counts how the atoms share the space.", "Our own script averages the atoms' charges, and gives any maximum of the density on a bond between two like atoms of a non-metal or metalloid to those atoms.", "Electrons between the atoms, as in an electride, count as an atom's unless the density has a maximum there.", "The values leave out spin–orbit coupling."], "values": {"mean_charges_e": {"Y": 1.81, "Mg": 1.65, "In": 0.69, "Te": -1.14}, "mean_basin_volumes_Å3": {"Y": 16.6, "Mg": 6.8, "In": 24.8, "Te": 44.1}}, "structure": {"cell": {"a": 8.65, "c": 22.499}, "sites": [["Y", "9d", 0.5, 0, 0.5], ["Mg", "3b", 0, 0, 0.5], ["In", "9e", 0.5, 0, 0], ["Te", "6c", 0, 0, 0.2467], ["Te", "18h", 0.163, 0.837, 0.577]], "relaxed_in": "r²SCAN+rVV10", "starting_structure": "a calculated one from the Alexandria database"}, "ground_state": {"method": "r²SCAN+rVV10", "program": "our DFT code", "energy_above_hull_meV_per_atom": 114, "magnetic_order": "none"}, "run_times": {"this_property": ["Our DFT code, r²SCAN+rVV10 single point with Bader charges (15 atoms, 6×6×6 k-mesh): 16 s on 16 vCPUs (Intel Xeon)."]}}